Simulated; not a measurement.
{"material": "amorphous Hf₇₄Sc₂₆ oxide", "nominal_atomic_percent": {"Hf": 25.78, "O": 65.16, "Sc": 9.06}, "how_its_cells_were_made": "The learned potential PET-MAD-S 1.6 cooled 6 melts of about 100 atoms (starting temperature 4300 to 4500 K) at 94 to 99 K/ps, with its pressure corrected to DFT's, to 45% of their starting temperature, and then to 300 K in a few ps. VASP, in r²SCAN+rVV10 without spin, then relaxed each glass's atoms and volume at 0 K. Springs kept the hot anions from pairing. So fast a quench leaves more disorder than a real glass has, and the composition may really crystallise or unmix.", "cell": "Number 5 of 6. One cell's values scatter about the glass's.", "atoms_in_the_cell": {"Hf": 26, "O": 67, "Sc": 10}, "structure": {"method": "A learned potential's quench, last relaxed in r²SCAN+rVV10 by our DFT code.", "cubic_cell_side_angstrom": 10.819, "positions_angstrom": {"Hf": [[6.55, 6.02, 6.29], [0.32, 10.34, 2.43], [5.27, 7.83, 9.55], [8.16, 6.63, 9.1], [6.53, 6.69, 1.66], [10.51, 10.77, 8.19], [1.04, 5.94, 4.32], [3.28, 5.71, 6.8], [9.36, 1.38, 0.08], [7.9, 1.3, 6.07], [4.0, 4.53, 9.8], [0.53, 3.05, 5.89], [0.2, 2.8, 2.53], [0.7, 5.04, 9.38], [7.73, 0.94, 2.8], [6.88, 8.94, 4.07], [6.6, 3.9, 3.33], [2.47, 7.47, 1.16], [3.78, 8.17, 4.38], [6.04, 2.07, 10.82], [7.88, 9.3, 0.67], [5.13, 2.74, 7.27], [1.37, 10.67, 5.39], [4.42, 10.67, 6.42], [3.57, 1.78, 3.88], [10.74, 8.38, 10.21]], "O": [[9.47, 2.5, 6.38], [3.42, 0.67, 2.17], [10.51, 6.44, 2.83], [2.04, 0.86, 9.81], [10.22, 1.79, 9.15], [9.13, 2.19, 1.98], [3.39, 8.71, 2.42], [5.5, 5.14, 2.13], [7.7, 7.64, 5.37], [7.44, 5.13, 4.72], [0.2, 1.03, 3.88], [4.62, 3.5, 3.68], [10.37, 6.61, 5.5], [7.13, 2.71, 7.3], [2.64, 9.85, 6.95], [4.28, 6.25, 8.66], [7.96, 2.64, 10.09], [1.05, 9.3, 8.88], [6.3, 0.34, 7.04], [3.33, 3.85, 7.91], [6.29, 10.3, 2.52], [8.68, 10.7, 7.46], [3.57, 5.9, 0.48], [9.0, 7.52, 0.22], [4.26, 3.22, 0.63], [2.08, 3.7, 10.07], [0.01, 9.62, 6.46], [0.04, 4.06, 1.02], [7.93, 5.23, 7.65], [7.94, 7.97, 2.57], [4.91, 9.37, 8.27], [5.35, 9.2, 5.35], [6.55, 6.27, 10.4], [9.84, 7.62, 8.45], [1.59, 6.27, 8.06], [0.44, 3.8, 7.8], [3.77, 1.24, 7.89], [2.13, 1.96, 5.19], [5.94, 8.48, 0.7], [7.93, 10.63, 4.57], [0.85, 1.2, 7.07], [6.47, 2.38, 1.94], [3.52, 8.63, 10.52], [10.79, 4.02, 4.15], [4.64, 6.8, 5.73], [0.83, 6.6, 10.81], [2.27, 2.98, 2.51], [4.69, 0.57, 10.68], [2.18, 7.26, 5.52], [3.33, 10.46, 4.61], [0.6, 1.19, 1.18], [9.51, 5.1, 9.71], [8.04, 5.32, 2.2], [6.62, 7.38, 7.84], [2.56, 6.26, 2.92], [5.48, 7.57, 3.3], [9.66, 10.17, 10.22], [1.97, 4.64, 5.63], [9.19, 10.3, 2.06], [7.35, 8.85, 9.54], [7.49, 0.49, 0.45], [7.48, 2.31, 4.3], [0.97, 8.97, 1.05], [5.16, 4.55, 6.43], [5.49, 3.29, 9.26], [1.02, 9.31, 3.94], [4.86, 1.65, 5.48]], "Sc": [[3.04, 10.13, 9.02], [8.79, 3.4, 8.3], [0.5, 7.73, 6.93], [2.0, 2.27, 8.44], [2.7, 1.78, 0.67], [8.85, 6.49, 4.06], [7.06, 9.44, 7.66], [3.61, 4.55, 2.18], [9.78, 5.67, 1.14], [4.58, 10.0, 1.36]]}}, "density": {"method": "The volume that VASP's r²SCAN+rVV10 gave after the learned potential's quench.", "known_error": "It was 4% from the measured density (root mean square) in 45 oxide glasses and dense films.", "g_per_cm3": 8.08}, "thermal_conductivity": {"method": "Calculated by the harmonic theory of Allen and Feldman, in r²SCAN+rVV10 without spin, by our plane-wave PAW DFT code. That relaxed the cell's atoms again at its volume, to 0.003 eV/Å, and found its force constants by perturbation theory, at 500 eV and Γ. They were interpolated to 4×4×4 wavevectors, with the long-ranged forces of the Born charges. A mode's diffusivity sums its couplings to the others by the heat flux, and we gave that sum's delta function a Gaussian's standard deviation of 1.1 meV, which is four spacings of the lower half of the modes. The modes have Bose–Einstein statistics, and the structure is frozen at every temperature. Anharmonicity, the long free paths of sound waves, any electrons' heat and a film's interfaces are left out.", "known_error": "It usually reads low, and it failed its check on films. For about 55 bulk oxide glasses at room temperature, it gave a median 0.8 of the measured value, and 0.65 to 1.1 for eight in ten. About a quarter of those were measured as diffusivities, which we multiplied by our own heat capacities. For 19 oxide and nitride films the median was 0.8 too, but that range was 0.5 to 1.6, and it predicted the changes between one laboratory's films no better than assuming none. In–Zn and In–Ga–Zn oxides read 0.45 to 0.75, and no oxide of Hf or Zr could be checked. Other temperatures are nearly unchecked, and the cold values can be much lower still, as Si₃N₄'s was at 100 K.", "at_300_k_w_per_m_k": 0.861, "along_x_y_and_z_at_300_k_w_per_m_k": [0.847, 0.867, 0.87], "by_temperature_w_per_m_k": {"100 K": 0.415, "150 K": 0.579, "200 K": 0.705, "250 K": 0.796, "300 K": 0.861, "400 K": 0.942, "500 K": 0.987, "600 K": 1.01}}, "dielectric_response": {"method": "Perturbation theory in r²SCAN+rVV10 by our DFT code, on a shifted 2×2×2 mesh, with the ions' part from the harmonic modes at Γ. One soft mode can dominate that part in a cell.", "known_error": "These weren't themselves checked against measurements. In 356 oxide cells both constants were a median 2% above those of a method in VASP, whose static constant erred by about 25% against measured oxides. That one was 1.6 to 1.8 times too high for five of nine films with much La or Zr, and only 0.4 to 0.6 of the four highest measured constants, those of Nb₂O₅, SrTa₂O₆, LaLuO₃ and a bismuth borate.", "electronic_dielectric_constant": 4.34, "static_dielectric_constant": 18.9, "mean_born_charges_e": {"Hf": 4.94, "O": -2.49, "Sc": 3.82}}, "run_times": ["r²SCAN+rVV10 relaxation, perturbation theory with a field and Allen–Feldman sums in our DFT code (103 atoms): 598 s on 16 vCPUs (AMD EPYC)."]}